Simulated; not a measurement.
{"formula": "Sr2NiPtO6", "space_group": "Cm", "property": "phonon spectrum", "method": {"name": "harmonic phonons by finite displacements in r²SCAN+U", "program": "Our DFT code for the forces and phonopy 4.13 for the interpolation, with our own scripts for the force constants and sums", "known_error": "In our tests of r²SCAN, 11 of 136 crystals with a measured structure had an imaginary mode, and in 7 crystals whose lowest mode was at 20i to 73i cm⁻¹, VASP's lay within 9 cm⁻¹ of it."}, "notes": ["The force constants are from frozen waves at 8 distinct wavevectors, on a superlattice that is at least 11 Å across. The softest waves were calculated again with more k-points.", "Its magnetic state has less symmetry than its space group, as has any distortion that comes with it, which can split modes, and where it makes two kinds of one named point, the softer is listed.", "The electrons are smeared by 0.15 eV, which weakens any anomaly that comes from the Fermi surface.", "The zone's boundary is listed only where a wave doubles the cell.", "r²SCAN can invent an imaginary mode in a magnetic metal: in our test it gave a stable ferromagnet (hcp Co) a large one, in two programs.", "The k-points can move a metal's low modes far: in our tests a denser mesh raised one by half in one metal, and made a large imaginary one real in another.", "The dispersion's lines are in the reciprocal axes of the conventional cell, and run from Γ up to the wave that doubles the primitive cell. A point with * is interpolated, which is least sure for the lowest branches, and can make a real mode imaginary. The moments make some equivalent directions unlike. Each line is only one of those, and its indices don't say which.", "A negative frequency is an imaginary one.", "Wavevectors q are in the reciprocal axes of the conventional cell.", "The values leave out spin–orbit coupling.", "The remaining notes are on the crystal's structure and ground state.", "The crystal's structure is within 0.1 Å of space group C2/m.", "The ground state's two gaps alone don't show whether spin–orbit coupling has inverted the bands.", "The magnetic orders were compared without spin–orbit coupling, which is strong on Pt, and can change which is lowest.", "r²SCAN+U can choose the wrong magnetic order, or give one to a crystal that really has none."], "caution": "Some of these results are doubtful; see the notes after them.", "structure": {"cell": {"a": 9.635, "b": 5.528, "c": 5.655, "beta": 125.77}, "sites": [["Sr", "2a", 0, 0, 0], ["Sr", "2a", 0.4985, 0, 0.5038], ["Ni", "2a", 0.7477, 0, 0.2486], ["Pt", "2a", 0.2488, 0, 0.75], ["O", "2a", 0.0038, 0, 0.4466], ["O", "2a", 0.4941, 0, 0.0628], ["O", "4b", 0.2164, 0.2471, 0.9615], ["O", "4b", 0.2844, 0.2462, 0.5431]], "relaxed_in": "r²SCAN+U (U = 2.4 eV on Ni)", "starting_structure": "a calculated one from the Open Quantum Materials Database"}, "values": {"has_imaginary_modes": true, "most_imaginary_frequency_cm-1": -58, "most_imaginary_at": "q = (1, 0, 0)", "highest_frequency_cm-1": 698, "optical_frequencies_at_gamma_cm-1": [75, 88, 134, 137, 141, 142, 150, 157, 205, 207, 221, 236, 241, 280, 308, 310, 335, 346, 356, 359, 392, 534, 541, 599, 612, 617, 680], "frequencies_at_zone_boundary_cm-1": {"q = (1, 0, 0)": [-58, 69, 98, 107, 113, 120, 130, 134, 148, 149, 160, 210, 210, 232, 257, 263, 290, 310, 314, 327, 339, 387, 397, 405, 490, 557, 597, 614, 619, 655], "q = (1/2, 1/2, 0)": [57, 61, 87, 104, 107, 123, 143, 148, 160, 166, 171, 202, 209, 221, 254, 265, 272, 293, 323, 332, 346, 358, 371, 388, 544, 561, 570, 575, 616, 697], "q = (0, 0, 1/2)": [57, 70, 82, 101, 113, 114, 124, 143, 150, 151, 167, 206, 208, 210, 228, 265, 276, 321, 324, 325, 326, 340, 387, 414, 553, 565, 567, 577, 622, 698], "q = (1, 0, 1/2)": [60, 67, 83, 101, 107, 121, 122, 134, 162, 169, 176, 197, 217, 218, 226, 254, 291, 305, 311, 319, 339, 353, 381, 415, 555, 568, 572, 580, 622, 698], "q = (1/2, 1/2, 1/2)": [81, 81, 91, 98, 103, 111, 129, 133, 137, 146, 205, 218, 221, 233, 235, 265, 301, 306, 315, 316, 343, 354, 399, 415, 501, 559, 604, 612, 615, 651]}, "dispersion_cm-1": {"(ζ, 0, 0)": {"ζ = 0": [0, 0, 0, 75, 88, 133, 137, 141, 142, 150, 157, 205, 207, 221, 236, 241, 280, 308, 310, 335, 346, 356, 359, 392, 534, 541, 599, 612, 617, 680], "ζ = 1/2*": [-31, 66, 85, 94, 119, 120, 128, 134, 142, 149, 154, 197, 207, 230, 249, 249, 298, 303, 306, 335, 341, 363, 378, 390, 515, 567, 587, 600, 618, 687], "ζ = 1": [-58, 69, 98, 107, 113, 120, 130, 134, 148, 149, 160, 210, 210, 232, 257, 263, 290, 310, 314, 327, 339, 387, 397, 405, 490, 557, 597, 614, 619, 655]}, "(0, ζ, 0)": {"ζ = 0": [0, 0, 0, 75, 88, 133, 137, 141, 142, 150, 157, 205, 207, 221, 236, 241, 280, 308, 310, 335, 346, 356, 359, 392, 534, 541, 599, 612, 617, 680], "ζ = 1/2*": [56, 68, 98, 101, 112, 117, 134, 138, 145, 161, 187, 202, 210, 230, 244, 273, 283, 287, 310, 335, 356, 366, 376, 390, 526, 556, 572, 599, 609, 684], "ζ = 1": [-58, 69, 98, 107, 113, 120, 130, 134, 148, 149, 160, 210, 210, 232, 257, 263, 290, 310, 314, 327, 339, 387, 397, 405, 490, 557, 597, 614, 619, 655]}, "(0, 0, ζ)": {"ζ = 0": [0, 0, 0, 75, 88, 133, 137, 141, 142, 150, 157, 205, 207, 221, 236, 241, 280, 308, 310, 335, 346, 356, 359, 392, 534, 541, 599, 612, 617, 680], "ζ = 1/4*": [38, 51, 92, 95, 115, 119, 125, 130, 141, 141, 149, 205, 208, 218, 241, 255, 284, 303, 316, 330, 342, 349, 373, 402, 538, 543, 589, 602, 622, 688], "ζ = 1/2": [57, 70, 82, 101, 113, 114, 124, 143, 150, 151, 167, 206, 208, 210, 228, 265, 276, 321, 324, 325, 326, 340, 387, 414, 553, 565, 567, 577, 622, 698]}}, "density_of_states": {"bin_width_cm-1": 40, "percent_of_modes": [1, 6, 13, 14, 5, 10, 6, 10, 9, 5, 2, 0, 1, 5, 5, 6, 1, 2], "percent_imaginary": 0.2}, "mean_frequency_cm-1": null, "zero_point_energy_meV_per_atom": null, "vibrational_entropy_J_per_K_mol_atoms": null, "isochoric_heat_capacity_J_per_K_mol_atoms": null}, "ground_state": {"method": "r²SCAN+U", "program": "our DFT code", "energy_above_hull_meV_per_atom": 42, "magnetic_order": "antiferromagnetic", "kind_of_order_is_decided_in_this_method": false}, "notes_on_the_results": {"notes": ["There are imaginary modes at 1 of the 8 wavevectors that were calculated. The lowest calculated mode is 58i cm⁻¹ at the zone-boundary point q = (1, 0, 0). It has 58% of its kinetic energy on O and 41% on Sr. O moves furthest. So the crystal, as calculated, would distort at 0 K, unless zero-point motion prevents it. Heat can make such a structure stable, which harmonic phonons can't show.", "The sums over the modes don't count as values, since they need every mode to be real. With every imaginary mode, which is 0.2% of all, taken as a real one of the same size, the sums over the zone give a mean frequency of 290 cm⁻¹, a zero-point energy of 54.0 meV per atom, and at 298 K an entropy of 24.3 and a heat capacity of 20.6 J/(K·mol of atoms). The lowest gap in the spectrum runs from 417 to 490 cm⁻¹.", "It's calculated as a metal, without LO–TO splitting, so if the real crystal has a gap, the top of each band of modes may be too low.", "The forces are those of its calculated antiferromagnetic order at 0 K.", "The remaining notes are on the crystal's structure and ground state.", "The crystal's relaxation began in space group R-3 with 10 atoms in the primitive cell, and didn't keep that symmetry.", "The magnetic order is undecided, since the lowest states are too close to rank with confidence.", "The crystal comes out as a metal with its U, which suits insulators: a U favours moments, and an order of charges or orbitals that would open a gap can be missed."]}, "run_times": {"this_property": ["Our DFT code, r²SCAN+U single point, 311 runs (spin-polarised): from 30 s (20 atoms, 256 k-points) to 7.3 min (40 atoms, 420 k-points) on 16 vCPUs (AMD EPYC), summing to 9.4 h.", "Our DFT code, r²SCAN+U single point (40 atoms, 420 k-points, spin-polarised): 3.0 min on 32 vCPUs (AMD EPYC).", "phonopy, phonon spectrum and thermal properties from given force constants (10 atoms): 2 s on 4 vCPUs (AMD EPYC).", "phonopy, phonon density of states from given force constants (10 atoms): 1 s on 4 vCPUs (AMD EPYC).", "phonopy, phonon dispersion from given force constants (10 atoms): 2 s on 4 vCPUs (AMD EPYC).", "Together these used 152 vCPU-hours."]}}